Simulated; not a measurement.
{"formula": "SrLaCu4", "space_group": "Pmmm", "property": "Bader charges", "method": {"name": "r²SCAN, with Bader's analysis of the density", "program": "our DFT code", "known_error": "In our tests on over 100 crystals, our DFT code's and VASP's mean charges of an element differed by 0.01 e in the median, and by about 0.3 e at most, in perchlorates, where our DFT code's match a calculation with all the electrons."}, "notes": ["A Bader charge is not an oxidation state: in a salt it's usually smaller, and in an alloy it also counts how the atoms share the space.", "Our own script averages the atoms' charges, and gives any maximum of the density on a bond between two like atoms of a non-metal or metalloid to those atoms.", "Electrons between the atoms, as in an electride, count as an atom's unless the density has a maximum there."], "values": {"mean_charges_e": {"Sr": 1.32, "La": 1.45, "Cu": -0.69}, "mean_basin_volumes_Å3": {"Sr": 19.1, "La": 23.6, "Cu": 21.3}}, "structure": {"cell": {"a": 4.047, "b": 4.28, "c": 7.378}, "sites": [["Sr", "1a", 0, 0, 0], ["La", "1g", 0, 0.5, 0.5], ["Cu", "2s", 0.5, 0, 0.3352], ["Cu", "2t", 0.5, 0.5, 0.17]], "relaxed_in": "r²SCAN", "starting_structure": "a calculated one from the Alexandria database"}, "ground_state": {"method": "r²SCAN", "program": "our DFT code", "energy_above_hull_meV_per_atom": 39, "magnetic_order": "none"}, "run_times": {"this_property": ["Our DFT code, r²SCAN single point with Bader charges (6 atoms, 720 k-points): 31 s on 4 vCPUs (AMD EPYC)."]}}